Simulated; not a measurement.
{"material": "amorphous Ge₂₈Se₄₉S₂₃", "family": "selector and phase-change alloys", "design": {"base": "Se", "second": "Ge", "second_percent": 28, "third": "S", "third_percent": 23, "fourth": null, "fourth_percent": 0}, "nominal_atomic_percent": {"Ge": 28.0, "S": 23.0, "Se": 49.0}, "method": "One cell of this glass, which learned potentials quenched from the melt and DFT then relaxed. One cell's values scatter about the glass's. The melts were cooled under a load, which was chosen to bring six trial glasses near their measured densities. So fast a quench leaves more disorder than a real glass has, and the composition may really crystallise or unmix. VASP then calculated the cells in r²SCAN+rVV10 at one k-point, without spin. A learned potential proposes how the ions follow a strain or a field, and directions in which it slides are pinned. That can leave one cell's modulus a fifth too high. The moduli are Voigt's averages, an upper bound. Neighbours are counted within 0.4 Å of the sum of their covalent radii but not across four-membered rings, and their means are over the atoms. The mean bond length averages each kind of bond's median. The formation energy is from the elements' crystals and molecules, with no correction. The electrons' responses are plain r²SCAN's. The spectrum is of independent electrons on a finer mesh, with the empty bands raised by HSE06's shift. Tauc's line is fitted where α is 100,000 to 400,000 per cm. The index is at 1550 nm, from that spectrum alone. The index leaves out the defects' absorption, below the Tauc gap or under 0.25 eV in r²SCAN. A nearly gapless cell's index can be a fifth from the others'.", "check_against_measurements": {"summary": "Against measurements on chalcogenide films and glasses, this method's mean error, and its root-mean-square error in a change, were: density 3% low and 4% (32 cases, and 1 with no value); Young's modulus 14% low and 20% (32 cases); index 7% high and 11% (18 cases); dielectric constant κ 4% high and 24% (8 cases, and 2 with no value); Tauc gap 22% low and 29% (27 cases). Over amorphous materials of all sorts, they were 1% high and 2% for 50 bond lengths, and 1% high and 13% for 53 coordination numbers. Between like materials the Tauc gap did no better than predicting no change. There were too few cases to judge dielectric constant κ. No formation energy or thermal conductivity was compared.", "properties": {"density": {"bar": "met", "least_change_taken_as_resolved": "10%"}, "Young's modulus": {"bar": "missed, with an error in a change of 20%, against a bar of 13% and 44% for predicting no change", "least_change_taken_as_resolved": "22%"}, "refractive index": {"bar": "missed, with an error in a change of 11%, against a bar of 3.5% and 22% for predicting no change", "least_change_taken_as_resolved": "13%"}, "mean bond length": {"bar": "missed, with an error in a change of 2.7% among films, against a bar of 2% and 22% for predicting no change", "least_change_taken_as_resolved": "4%"}, "mean coordination number": {"bar": "missed, with an error in a change of 13% (15% among films), against a bar of 10% and 69% for predicting no change", "least_change_taken_as_resolved": "17%"}}, "failed": {"Tauc gap, between like materials": "an error in a change of 29%, against a bar of 9% and 24% for predicting no change"}}, "atoms_in_the_cell": {"Ge": 28, "S": 23, "Se": 49}, "density_g_per_cm3": 3.549, "youngs_modulus_gpa": 11.156, "mean_coordination": 2.56, "mean_bond_length_angstrom": 2.323, "formation_energy_ev_per_atom": -0.199, "bulk_modulus_gpa": 9.618, "shear_modulus_gpa": 4.269, "failures": [], "structure_from_the_learned_potential": {"cubic_cell_side_angstrom": 14.473, "positions_angstrom": {"Ge": [[10.663, 13.862, 12.146], [5.681, 3.452, 10.966], [9.094, 4.857, 7.966], [9.316, 12.02, 9.073], [2.203, 9.63, 13.948], [8.569, 11.371, 12.358], [5.653, 4.648, 14.196], [1.632, 3.048, 3.594], [5.37, 9.886, 0.977], [13.41, 6.274, 14.167], [4.027, 9.922, 7.273], [1.888, 5.36, 6.272], [12.986, 11.566, 3.299], [6.833, 11.553, 6.458], [6.791, 2.281, 7.969], [1.617, 7.645, 8.129], [3.923, 2.374, 6.067], [13.251, 9.575, 1.036], [14.192, 0.802, 11.65], [2.704, 3.306, 0.831], [11.151, 7.423, 7.187], [2.478, 6.348, 14.218], [9.072, 4.424, 11.462], [4.091, 0.788, 9.66], [1.962, 12.749, 11.857], [12.886, 4.196, 12.039], [6.878, 11.56, 2.899], [0.176, 13.444, 5.693]], "S": [[8.599, 12.766, 7.057], [5.62, 3.994, 8.79], [7.739, 5.806, 6.423], [2.068, 4.34, 13.417], [5.722, 12.095, 1.082], [13.552, 6.332, 11.922], [0.109, 10.316, 13.851], [0.672, 6.837, 1.012], [1.938, 7.577, 5.906], [1.443, 5.444, 8.468], [11.234, 5.214, 7.491], [2.819, 1.364, 4.436], [10.772, 11.652, 12.429], [2.58, 7.864, 12.61], [13.158, 8.202, 6.706], [5.247, 8.622, 5.903], [5.384, 5.345, 12.075], [2.941, 4.56, 2.663], [8.47, 5.876, 9.856], [5.27, 11.591, 8.033], [8.988, 2.631, 8.004], [9.137, 0.059, 13.645], [3.987, 2.081, 11.452]], "Se": [[10.276, 7.898, 4.997], [8.377, 9.552, 13.838], [10.246, 8.477, 9.141], [9.104, 12.371, 2.946], [3.121, 9.395, 1.644], [9.074, 5.905, 4.687], [11.133, 2.391, 4.528], [10.061, 14.181, 9.855], [14.178, 9.494, 3.201], [11.784, 7.812, 0.453], [6.167, 8.971, 13.373], [4.082, 4.718, 5.811], [2.316, 10.733, 5.832], [6.335, 0.291, 9.133], [14.345, 11.929, 11.05], [7.708, 2.506, 11.682], [11.826, 11.457, 1.249], [0.939, 1.917, 1.615], [14.027, 1.083, 6.601], [11.223, 10.598, 8.813], [4.583, 6.415, 0.896], [12.668, 4.033, 14.382], [12.468, 0.451, 13.223], [5.716, 12.589, 4.662], [6.194, 1.865, 5.73], [10.582, 1.067, 2.682], [8.5, 0.179, 3.293], [3.491, 11.255, 12.831], [7.936, 4.547, 0.444], [7.332, 9.24, 6.296], [1.563, 0.247, 13.063], [2.651, 1.63, 7.94], [14.086, 8.781, 8.636], [11.075, 3.352, 10.796], [11.507, 11.761, 5.138], [7.648, 10.818, 10.246], [14.121, 13.872, 9.746], [7.454, 13.45, 12.735], [11.705, 1.052, 6.366], [0.184, 4.204, 5.1], [3.337, 8.799, 9.256], [3.473, 13.032, 10.068], [14.472, 13.41, 3.323], [2.327, 12.997, 6.58], [0.072, 2.983, 10.838], [4.883, 2.477, 0.348], [6.812, 9.206, 2.741], [9.001, 5.894, 13.352], [13.372, 11.655, 6.569]]}}, "structure_relaxed_by_dft": {"cubic_cell_side_angstrom": 14.592, "positions_angstrom": {"Ge": [[10.74, 13.961, 12.213], [5.769, 3.469, 11.07], [9.154, 4.908, 8.051], [9.371, 12.071, 9.158], [2.209, 9.71, 14.001], [8.636, 11.465, 12.479], [5.682, 4.703, 14.274], [1.722, 3.092, 3.653], [5.367, 9.985, 0.943], [13.554, 6.339, 14.295], [4.044, 9.987, 7.265], [1.856, 5.434, 6.288], [13.1, 11.653, 3.321], [6.873, 11.623, 6.488], [6.863, 2.308, 8.068], [1.602, 7.754, 8.127], [3.934, 2.404, 6.204], [13.395, 9.678, 1.016], [14.289, 0.805, 11.763], [2.755, 3.385, 0.855], [11.258, 7.503, 7.296], [2.508, 6.427, 14.314], [9.161, 4.476, 11.564], [4.187, 0.807, 9.762], [2.008, 12.888, 11.925], [13.002, 4.233, 12.169], [6.895, 11.615, 2.923], [0.171, 13.533, 5.743]], "S": [[8.668, 12.798, 7.125], [5.667, 4.009, 8.888], [7.774, 5.863, 6.54], [2.102, 4.399, 13.542], [5.722, 12.193, 1.116], [13.708, 6.365, 12.047], [0.095, 10.361, 13.884], [0.714, 6.928, 1.002], [1.944, 7.655, 5.901], [1.349, 5.548, 8.47], [11.303, 5.28, 7.589], [2.827, 1.38, 4.566], [10.848, 11.741, 12.523], [2.618, 7.923, 12.681], [13.25, 8.31, 6.744], [5.258, 8.669, 5.908], [5.434, 5.386, 12.15], [3.052, 4.608, 2.712], [8.512, 5.907, 9.957], [5.284, 11.656, 8.055], [9.071, 2.665, 8.079], [9.224, 0.043, 13.725], [4.113, 2.061, 11.592]], "Se": [[10.306, 8.043, 5.165], [8.406, 9.654, 13.972], [10.355, 8.519, 9.265], [9.16, 12.305, 2.989], [3.105, 9.491, 1.588], [9.122, 6.034, 4.816], [11.187, 2.266, 4.647], [10.117, 14.248, 9.924], [14.318, 9.585, 3.185], [11.936, 7.884, 0.466], [6.202, 9.068, 13.466], [4.063, 4.749, 5.904], [2.349, 10.785, 5.792], [6.438, 0.305, 9.242], [14.537, 12.059, 11.05], [7.82, 2.538, 11.761], [11.974, 11.57, 1.236], [1.027, 1.965, 1.663], [14.244, 1.114, 6.575], [11.297, 10.66, 8.965], [4.614, 6.478, 0.865], [12.78, 4.1, 14.52], [12.544, 0.438, 13.313], [5.772, 12.69, 4.69], [6.206, 1.889, 5.838], [10.68, 0.918, 2.792], [8.593, 0.009, 3.362], [3.503, 11.338, 12.88], [7.961, 4.573, 0.401], [7.349, 9.311, 6.258], [1.565, 0.249, 13.159], [2.7, 1.637, 8.084], [14.245, 8.993, 8.597], [11.19, 3.431, 10.899], [11.577, 11.867, 5.118], [7.681, 10.931, 10.364], [14.27, 14.04, 9.814], [7.531, 13.555, 12.846], [11.905, 1.045, 6.512], [0.192, 4.253, 5.083], [3.339, 8.88, 9.262], [3.537, 13.175, 10.157], [0.03, 13.478, 3.374], [2.297, 13.015, 6.659], [0.067, 3.0, 10.984], [4.93, 2.537, 0.333], [6.745, 9.26, 2.741], [9.047, 5.939, 13.461], [13.375, 11.864, 6.664]]}}, "run_times": ["melt and quench on a learned NEP in LAMMPS, and an anneal on PET-MAD-S 1.6, 6 runs (100 atoms): 662 to 1,151 s each on 4 vCPUs (AMD EPYC, Intel Xeon).", "r²SCAN+rVV10 relaxation in VASP, 6 runs (100 atoms): 329 to 2,571 s each on 16 vCPUs (AMD EPYC, Intel Xeon).", "r²SCAN response to a field in VASP, 4 runs (100 atoms): 1,100 to 1,760 s each on 16 vCPUs (Intel Xeon).", "r²SCAN+rVV10 force constants in VASP, 4 runs (100 atoms): 695 to 991 s each on 16 vCPUs (AMD EPYC, Intel Xeon).", "r²SCAN+rVV10 elastic constants in VASP, 6 runs (100 atoms): 583 to 1,169 s each on 16 vCPUs (AMD EPYC, Intel Xeon).", "HSE06 levels in VASP, 4 runs (100 atoms): 153 to 191 s each on 16 vCPUs (Intel Xeon).", "r²SCAN optical spectrum in VASP, 4 runs (100 atoms): 513 to 799 s each on 16 vCPUs (AMD EPYC, Intel Xeon)."]}